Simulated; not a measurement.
{"formula": "Hf3TiRh2", "space_group": "P4/mmm", "property": "electric field gradients and quadrupole couplings", "method": {"name": "r²SCAN", "program": "dft", "known_error": "In our tests on 74 crystals, none a known magnet or with a U, 83 quadrupole couplings lay typically 10% from the measured ones, but small ones can be far off, and in four salts with nearly degenerate d orbitals Fe's Mössbauer splittings were mostly 1.6 to 3 times too large."}, "notes": ["The gradients are for atoms at rest. Vzz is the tensor's principal value of largest size. A coupling is the size of eQVzz/h, for the isotope's tabulated quadrupole moment Q (Stone, IAEA, INDC(NDS)-0833, 2021). A site's number counts its element's sites in the structure's order.", "Spin–orbit coupling is left out, which can move the gradients at and beside Hf. In our tests it moved some heavy elements' by next to nothing, and Bi's in Bi₂Se₃ by over half."], "caution": "Some of these results are doubtful; see the notes after them.", "structure": {"cell": {"a": 3.312, "c": 9.86}, "sites": [["Hf", "1a", 0, 0, 0], ["Hf", "2g", 0, 0, 0.3217], ["Ti", "1d", 0.5, 0.5, 0.5], ["Rh", "2h", 0.5, 0.5, 0.1563]], "relaxed_in": "r²SCAN", "starting_structure": "a calculated one from the Alexandria database"}, "values": {"sites": {"Hf1": {"Vzz_1e21_V_per_m2": 7.5, "asymmetry": 0.0, "isotope": "177Hf", "quadrupole_coupling_size_MHz": 611, "highest_NQR_line_MHz": 131}, "Hf2": {"Vzz_1e21_V_per_m2": 0.57, "asymmetry": 0.0, "isotope": "177Hf", "quadrupole_coupling_size_MHz": 46.1, "highest_NQR_line_MHz": 9.88}, "Ti": {"Vzz_1e21_V_per_m2": 4.92, "asymmetry": 0.0, "Vzz_axis": "along c", "isotope": "49Ti", "quadrupole_coupling_size_MHz": 29.4, "highest_NQR_line_MHz": 6.3}, "Rh": {"Vzz_1e21_V_per_m2": -5.88, "asymmetry": 0.0}}}, "ground_state": {"method": "r²SCAN", "program": "dft", "energy_above_hull_meV_per_atom": 25, "magnetic_order": "antiferromagnetic"}, "notes_on_the_results": {"notes": ["At Hf1, Hf2 and Rh, a coarser mesh of k-points may change the gradient by up to a quarter, or by 0.04 × 10²¹ V/m² where it is small.", "The gradients are those of the magnetic state, whose order, uneven filling of the orbitals or slight distortion can give a site a gradient or an asymmetry that the structure's symmetry forbids. Where it makes a site's atoms differ, the largest is given. Vzz runs from +0.53 to +0.57 at Hf2. An NQR line leaves out the hyperfine field of that order, which would split it.", "The remaining notes are on the crystal's structure and ground state.", "Only some starts reach its moments, and DFT often gives such a metal moments that the real one lacks, so this one's may not be real."]}, "run_times": {"this_property": ["r²SCAN single point with electric field gradients, 2 runs (24 atoms, spin-polarised): 2.2 min (256 k-points) and 2.7 min (484 k-points) on 16 vCPUs (AMD EPYC)."]}}